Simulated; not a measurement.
{"formula": "Ac2RhCl", "space_group": "R-3m", "property": "electric field gradients and quadrupole couplings", "method": {"name": "r²SCAN+rVV10", "program": "dft", "known_error": "In our tests on 74 crystals, 83 quadrupole couplings of various elements lay typically 10% from the measured ones, and within 25% four times in five, though small ones can be far off."}, "notes": ["The gradients are for atoms at rest. Vzz is the tensor's principal value of largest size.", "We haven't compared a gradient at Ac with measurement, so the known error doesn't cover it.", "The values leave out spin–orbit coupling."], "caution": "Some of these results are doubtful; see the notes after them.", "values": {"sites": {"Ac": {"Vzz_1e21_V_per_m2": -1.04, "asymmetry": 0.0}, "Rh": {"Vzz_1e21_V_per_m2": -5.22, "asymmetry": 0.0}, "Cl": {"Vzz_1e21_V_per_m2": 0.0}}}, "structure": {"cell": {"a": 4.272, "c": 23.72}, "sites": [["Ac", "6c", 0, 0, 0.2649], ["Rh", "3a", 0, 0, 0], ["Cl", "3b", 0, 0, 0.5]], "relaxed_in": "r²SCAN+rVV10", "starting_structure": "a calculated one from the Alexandria database"}, "ground_state": {"method": "r²SCAN+rVV10", "program": "dft", "energy_above_hull_meV_per_atom": 0, "magnetic_order": "none"}, "notes_on_the_results": {"notes": ["At Cl, Vzz is under 0.005 in size, and is counted as zero.", "At Ac and Rh, a coarser mesh of k-points may change the gradient by up to a quarter, or by 0.04 × 10²¹ V/m² where it is small."]}, "run_times": {"this_property": ["r²SCAN+rVV10 single point with electric field gradients, 2 runs (4 atoms): 27 s (8,788 k-points) and 50 s (3,200 k-points) on 16 vCPUs (Intel Xeon)."]}}